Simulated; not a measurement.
{"formula": "RhSbS4", "space_group": "C2/m", "property": "band gap", "method": {"name": "HSE06, without phonons or spin–orbit coupling, but for the values that name the coupling", "program": "dft"}, "notes": ["The change that spin–orbit coupling makes to the gap is from HSE06 made self-consistent with it.", "Coordinates of k are in the reciprocal axes of the conventional cell."], "structure": {"cell": {"a": 11.545, "b": 3.573, "c": 6.148, "beta": 100.78}, "sites": [["Rh", "2a", 0, 0, 0], ["Sb", "2d", 0, 0.5, 0.5], ["S", "4i", 0.1236, 0, 0.3546], ["S", "4i", 0.3873, 0, 0.1127]], "relaxed_in": "r²SCAN+rVV10", "starting_structure": "a calculated one from the Alexandria database"}, "values": {"band_gap_eV": 1.7, "gap_type": "indirect", "valence_top_at": "Γ", "conduction_bottom_at": "zone-boundary point k = (0.5, 0.5, −0.5)", "least_direct_gap_eV": 2.0, "least_direct_gap_at": "Γ", "band_gap_with_spin_orbit_eV": 1.69, "least_direct_gap_with_spin_orbit_eV": 2.0}, "ground_state": {"method": "r²SCAN+rVV10", "program": "dft", "energy_above_hull_meV_per_atom": 0, "band_gap_eV": 1.3, "band_gap_with_spin_orbit_eV": 1.3, "magnetic_order": "none"}, "notes_on_the_results": {"on_the_method": {"known_error": "In our tests on 13 compounds of Ru, Rh or Os without moments, to which it gave under 2.3 eV, HSE06's gap was always wider than the measured one, by 0.35 eV on average."}}, "run_times": {"this_property": ["HSE06 single point with band energies, 2 runs (6 atoms): 11 s (36 k-points, bands at 2 k-points) and 17 s (128 k-points, bands at 3 k-points) on 16 vCPUs (AMD EPYC).", "HSE06+SOC single point with band energies (6 atoms, 36 k-points, bands at 2 k-points): 34 s on 16 vCPUs (AMD EPYC).", "Together these used 17 vCPU-minutes."]}}